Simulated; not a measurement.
{"formula": "CsNaTe", "space_group": "P4/nmm", "property": "point defect", "of": {"defect": "Na vacancy"}, "method": {"name": "r²SCAN+rVV10 supercell at one k-point, searched from several starting structures in PBEsol, corrected for its size, and set against HSE06's band edges", "program": "VASP 6.6.1, with our DFT code for the band edges and the permittivity, and pydefect 0.10.1 for the correction", "known_error": "This sort of defect wasn't checked systematically, but donors' levels deeper than 0.1 eV were 0.4 eV from measured ones on average, and anion vacancies' 0.6 eV, and localised holes were up to 0.8 eV too deep; formation energies were 0.5 eV off for Schottky and Frenkel pairs, nearly all in halides, and a like calculation of neutral oxygen vacancies was 0.8 eV off."}, "notes": ["Charges from +1 to −1 were calculated, in a supercell of 48 atoms whose images lie 13.6 Å apart. There, at one mean-value k-point, away from Γ, VASP relaxed five defect structures with PBEsol, and then, with r²SCAN+rVV10, the best at each charge that the defect held. A relaxation stops, often at its first step in the second functional, once it is predicted to gain under 4 meV more in the first or 8 meV in the second, and that gain is counted. One that runs out of steps may have up to 50 meV left. The size correction (after Kumagai and Oba) uses a static permittivity of 7.3 to 7.6 by axis.", "The remaining notes are on the crystal's structure and ground state.", "The gap in r²SCAN+rVV10 is typically 20 to 30% too narrow, by our tests.", "With spin–orbit coupling a gap in r²SCAN+rVV10 is usually too narrow, so it needn't be nearer the real one than the gap without."], "caution": "Some of these results are doubtful; see the notes after them.", "values": {"host_band_gap_eV": 2.9, "stable_charges": [0, -1], "further_charges_may_be_stable": true, "transition_levels": [{"charges": "0/-1", "above_valence_band_eV": 0.77, "below_conduction_band_eV": 2.13, "kind": "hole localised at the defect"}], "formation_energy_with_fermi_level_at_valence_band_top_eV": {"0": 1.02, "-1": 1.79}, "formation_energy_with_fermi_level_in_mid_gap_eV": 0.34, "growth_for_these_energies": {"favours_the_defect": "most", "chemical_potentials_from_elements_at_0_K_eV": {"Na": -1.52}, "in_equilibrium_with": ["solid Cs₂Te₂ from the Materials Project"]}, "opposite_growth": {"chemical_potentials_from_elements_at_0_K_eV": {"Na": 0.0}, "in_equilibrium_with": ["elemental Na"], "adds_to_formation_energy_eV": 1.52}, "unpaired_electrons": {"0": 1, "-1": 0}, "capture_of_a_carrier": {"charge_before": 0, "captures": "electron", "zero_phonon_line_eV": 2.13, "relaxation_energy_eV": 0.36, "mean_phonon_energy_meV": 15, "huang_rhys_factor": 24.6, "classical_barrier_to_nonradiative_capture_eV": 2.17, "emission_peak_if_radiative_eV": 1.77, "emission_width_at_300_K_eV": 0.33}}, "structure": {"origin_choice": 2, "cell": {"a": 5.278, "c": 8.508}, "sites": [["Cs", "2c", 0.25, 0.25, 0.3449], ["Na", "2a", 0.75, 0.25, 0], ["Te", "2c", 0.25, 0.25, 0.7998]], "relaxed_in": "r²SCAN+rVV10", "starting_structure": "a calculated one from the Materials Project"}, "ground_state": {"method": "r²SCAN+rVV10", "program": "our DFT code", "energy_above_hull_meV_per_atom": 0, "magnetic_order": "none"}, "notes_on_the_results": {"notes": ["Aligned by the mean electrostatic potential, HSE06's valence-band top lies 0.28 eV below r²SCAN+rVV10's, and its conduction-band bottom 0.02 eV above r²SCAN+rVV10's, whose gap is 2.59 eV with the supercell's settings. These values leave out spin–orbit coupling, which narrows the ground state's gap by 0.25 eV. Unless it is said below, a deep level stays put while those edges move, so its depth changes by that edge's shift.", "At the level (0/−1) the hole is localised on a single Te (one with 6 Cs and 3 Na neighbours). Its energy is taken from the orbital that it empties, in the distorted cell with that orbital filled, since r²SCAN would spread it out, and moves with the valence-band top from r²SCAN to HSE06. It isn't known whether the defect can turn positive, since no starting structure put a second hole into the first one's distortion.", "At a charge of −1, its 4 nearest Te (at first 3.14 Å away) move about 0.15 Å outwards, and its 4 nearest Na (at first 3.73 Å away) move about 0.1 Å inwards. At a charge of 0 the defect has the localised hole. 68% of its orbital is on one Te, with 14% on another Te, 5.0 Å away. The first Te's 3 bonds to Na, of 3.07 to 3.14 Å, lengthen by between 0.06 and 0.12 Å, and its 6 bonds to Cs, of 3.80 to 4.57 Å, change by between −0.09 and +0.20 Å.", "At a charge of 0 the defect can capture an electron from the conduction-band bottom, which frees 2.13 eV. The atoms then move, by 4.6 amu^½ Å in mass-weighted distance, and give 0.36 eV to phonons, so the emission peaks at 1.77 eV. Of that relaxation, 0.17 eV is the correction for the cell's size, mostly for the ions' polarisation beyond it. The motion and its forces are only those within the cell. By the forces that set off that motion, the phonons' mean energy is 15 meV, and so the Huang–Rhys factor is 25. That makes the band 0.17 eV wide at half its height in the cold, and 0.33 eV at 300 K. The two states' parabolas cross 2.2 eV up, which is the classical barrier to capture without light. Any error in HSE06's gap passes into these energies. Stiff modes rule the phonons' mean energy, so the Huang–Rhys factor is a lower bound. In our tests in GaN, this method's emission peaks were 0.15 to 0.9 eV too low.", "With the Fermi level less than 1.11 eV below the conduction-band bottom its energy is below zero, so it would form until it had pushed the Fermi level back.", "HSE06 often makes so wide a gap too narrow, by a few tenths of an eV or, in the widest, by over 2 eV, so levels may lie further from one edge or both than is given, and one just inside the true gap may be missed. The edges' error also passes into the formation energies of charged states, and of those with a shallow or localised carrier.", "The remaining notes are on the crystal's structure and ground state.", "Learned potentials relaxed some other structures of this formula and put them higher, and DFT didn't calculate them, so one may still be lower."]}, "run_times": {"this_property": ["Our DFT code, r²SCAN single point, 2 runs (6 atoms): 7 s (36 k-points) and 8 s (150 k-points) on 4 vCPUs (AMD EPYC).", "Our DFT code, r²SCAN single point with band energies, 2 runs (6 atoms, 36 k-points): 8 s (bands at 12 k-points) and 12 s (bands at 46 k-points) on 4 vCPUs (AMD EPYC).", "Our DFT code, HSE06 single point with band energies (6 atoms, 75 k-points, bands at 2 k-points): 43 s on 16 vCPUs (Intel Xeon).", "Our DFT code, r²SCAN single point with band energies (6 atoms, 72 k-points, bands at 4 k-points): 13 s on 4 vCPUs (Intel Xeon).", "Our DFT code, r²SCAN DFPT Γ-point phonons, permittivity and Born charges with their ground state (6 atoms, 64 k-points, further k-points of its own for the field's response): 15 s on 16 vCPUs (AMD EPYC).", "pydefect, finite-size charge corrections, 7 runs: 2 to 4 s each on 4 vCPUs (Intel Xeon), summing to 17 s.", "Its runs, timed or not, include those on the perfect crystal, and any on an element, but not those behind its hull of competing phases."]}}